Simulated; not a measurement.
{"series": "Capture at the (+2/+1) level of O_i in 4H-SiC, alone and with a neighbouring defect", "what_changes": "the neighbour", "about": "These values are gathered from the members' own records, and the series may have further members that aren't given here. A pair of members is compared in the methods that have both. The methods disagree on it if two put it in opposite orders, each by more than any stated margin, and it's otherwise too close to tell if one is within that margin. Signs are counted likewise. A percentage is null where the mean size is within the margin. Agreement between methods doesn't show that they're right.", "quantities": [{"quantity": "the level above the valence band, in eV", "methods_and_checks": ["DFT, in supercells of 120 to 224 sites, with the screened hybrid HSE06, r²SCAN with 1/ε∞ of exact exchange (DD-r²SCAN), the middle-range hybrid HISS and plain r²SCAN. Each has its own band edges and its own curves, along the line between the two charges' minima. A small v is a vacancy. HSE06's levels passed their lab check, missing 55 measured ones, mostly in Si, Ge and GaN, by 0.13 eV on average (10% of the gap), while HISS's and r²SCAN's failed it. HSE06's differences within a host missed by 0.14 eV, nearly their own mean size, its only three in oxides were about 0.4 eV too shallow, and no gate oxide or silicon nitride was checked."], "members": [{"member": "C_i–O_i", "HSE06": 1.14, "DD-r²SCAN": 1.21, "HISS": 1.31}, {"member": "N_i–O_i", "HSE06": 0.41, "DD-r²SCAN": 0.55, "HISS": 0.54, "r²SCAN": 0.15}, {"member": "O_C–O_i", "note": "It lies on the hexagonal site of C. +1 is never the stable charge.", "HSE06": 1.95, "DD-r²SCAN": 2.03, "HISS": 2.25, "r²SCAN": 1.52}, {"member": "O_i–O_i", "note": "+1 is never the stable charge. Its own record has further notes. The search for starts, in HSE06 or r²SCAN, met a state well under its own lowest O_i–O_i(+2), at this charge or another, in which the host had rearranged further or another defect had formed. That state wasn't taken as a start."}]}, {"quantity": "the mean of the two charges' relaxation energies, in eV", "methods_and_checks": ["DFT, in supercells of 120 to 224 sites, with the screened hybrid HSE06, r²SCAN with 1/ε∞ of exact exchange (DD-r²SCAN), the middle-range hybrid HISS and plain r²SCAN. Each has its own band edges and its own curves, along the line between the two charges' minima. A small v is a vacancy. These missed their lab check: 20 in HSE06, mostly in GaN, were too large by 0.17 eV on average (53% of their mean), as an offset and not a factor, though changes within a host were good to 28%."], "members": [{"member": "C_i–O_i", "HSE06": 0.43, "HISS": 0.49}, {"member": "N_i–O_i", "HSE06": 0.43, "DD-r²SCAN": 0.42, "HISS": 0.46, "r²SCAN": 0.37}, {"member": "O_C–O_i", "note": "It lies on the hexagonal site of C. +1 is never the stable charge.", "HSE06": 0.57, "r²SCAN": 0.54}, {"member": "O_i–O_i", "note": "+1 is never the stable charge. Its own record has further notes."}]}, {"quantity": "the classical barrier to capturing an electron, in eV, where the level is in the gap and the curves give one under 2.5", "methods_and_checks": ["DFT, in supercells of 120 to 224 sites, with the screened hybrid HSE06, r²SCAN with 1/ε∞ of exact exchange (DD-r²SCAN), the middle-range hybrid HISS and plain r²SCAN. Each has its own band edges and its own curves, along the line between the two charges' minima. A small v is a vacancy. These missed their lab check: half of 16 in HSE06 were 0.12 to 2.3 eV where the measured activation energy is under 0.09, so a high one doesn't show that the real capture is slow."], "members": [{"member": "C_i–O_i", "note": "DD-r²SCAN's, HISS's and r²SCAN's rest on an extended curve."}, {"member": "N_i–O_i", "note": "HSE06's is over 2.5."}, {"member": "O_C–O_i", "note": "It lies on the hexagonal site of C. +1 is never the stable charge. HSE06's, DD-r²SCAN's, HISS's and r²SCAN's rest on an extended curve."}, {"member": "O_i–O_i", "note": "+1 is never the stable charge. Its own record has further notes. HSE06's is 0.0 to 0.4, by where the extension begins. In HSE06 the range of the electron's barrier includes an extension from a point at which two orbitals seem to mix, which tends to be too high."}]}, {"quantity": "the classical barrier to capturing a hole, in eV, where the level is in the gap and the curves give one under 2.5", "methods_and_checks": ["DFT, in supercells of 120 to 224 sites, with the screened hybrid HSE06, r²SCAN with 1/ε∞ of exact exchange (DD-r²SCAN), the middle-range hybrid HISS and plain r²SCAN. Each has its own band edges and its own curves, along the line between the two charges' minima. A small v is a vacancy. These missed their lab check: half of 16 in HSE06 were 0.12 to 2.3 eV where the measured activation energy is under 0.09, so a high one doesn't show that the real capture is slow."], "members": [{"member": "C_i–O_i", "r²SCAN": 0.09}, {"member": "N_i–O_i", "HSE06": 0.0, "DD-r²SCAN": 0.01, "HISS": 0.0, "r²SCAN": 0.03}, {"member": "O_C–O_i", "note": "It lies on the hexagonal site of C. +1 is never the stable charge."}, {"member": "O_i–O_i", "note": "+1 is never the stable charge. Its own record has further notes."}]}]}